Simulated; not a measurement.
{"formula": "Cs3BaSr2Br9", "space_group": "P-3m1", "property": "refractive index and optical absorption", "method": {"name": "r²SCAN+rVV10 by independent particles, moved to HSE06's gap, without excitons, local fields, phonons or spin–orbit coupling", "program": "dft", "known_error": "In our tests on 54 crystals with direct gaps over 1.2 eV, it missed the refractive index measured below the gap by 3% on average, while Abbe numbers were about a quarter too high, and absorption near the edge was often only half the measured."}, "notes": ["The onsets rest on HSE06's gap, which is too narrow in such halides, and leave out excitons, which lower a real edge and so take back part of that error. In our tests on five, that gap lay from 1.5 eV under the measured edge of absorption to 0.3 above it.", "The remaining notes are on the crystal's structure and ground state.", "The gap of a halide in r²SCAN+rVV10 is typically 25 to 35% too narrow, by our tests."], "caution": "Some of these results are doubtful; see the notes after them.", "values": {"refractive_index_at_long_wavelengths": 1.66, "electronic_permittivity": 2.75, "refractive_index_at_589_nm": 1.69, "refractive_index_at_589_nm_by_polarisation": {"across c": 1.68, "along c": 1.69}, "birefringence_at_long_wavelengths": 0.008, "birefringence_at_589_nm": 0.009, "abbe_number": 35, "onset_of_direct_absorption_at_1_per_μm_eV": 5.58, "onset_above_band_gap_eV": 0.25, "onset_of_direct_absorption_at_10_per_μm_eV": 6.38, "direct_absorption_at_589_nm_per_μm": 0, "efficiency_of_an_ideal_solar_cell_0.5_μm_thick_by_direct_absorption_percent": 0.0}, "structure": {"cell": {"a": 8.376, "c": 10.796}, "sites": [["Cs", "1a", 0, 0, 0], ["Cs", "2d", "1/3", "2/3", 0.281], ["Ba", "1b", 0, 0, 0.5], ["Sr", "2d", "1/3", "2/3", 0.8369], ["Br", "3e", 0.5, 0, 0], ["Br", "6i", 0.1634, 0.8366, 0.6881]], "relaxed_in": "r²SCAN+rVV10", "starting_structure": "a calculated one from the Alexandria database"}, "ground_state": {"method": "r²SCAN+rVV10", "program": "dft", "energy_above_hull_meV_per_atom": 75, "magnetic_order": "none"}, "notes_on_the_results": {"notes": ["Every transition is moved up by 0.59 eV, which makes the least direct gap 5.42 eV, as in HSE06. The band gap in HSE06 is 5.33 eV, and without phonons nothing is absorbed between the two.", "The transition across r²SCAN+rVV10's least direct gap, at Γ, is forbidden or nearly so: its Kane energy 2|p|²/m is under 0.01 eV. The first transition at that point whose mean Kane energy is 1 eV or more lies 0.03 eV higher.", "The polarisations' onsets lie close together: their spread, from where one reaches 1 per μm to where all do, is 0.05 eV.", "Up to 12 eV, the mean ε₂, smoothed by 0.1 eV, has peaks of 4.6 at 7.3 eV, 3.7 at 8.6 eV and 3.7 at 9.3 eV.", "Spin–orbit coupling, which is left out, narrows the least direct gap by 0.11 eV, and may move the onsets by as much."]}, "run_times": {"this_property": ["HSE06 single point with band energies (15 atoms, 9 k-points, bands at 4 k-points): 29 s on 16 vCPUs (Intel Xeon).", "r²SCAN+rVV10 single point with independent-particle optics (15 atoms, 36 k-points, 183 bands, k·p interpolation between the k-points): 1.7 min on 4 vCPUs (Intel Xeon).", "r²SCAN+rVV10 single point with independent-particle optics (15 atoms, 36 k-points, 1 k-point for the optics, 71 empty bands): 57 s on 4 vCPUs (Intel Xeon).", "Together these used 18 vCPU-minutes."]}}